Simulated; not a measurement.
{"formula": "BiVO4", "space_group": "I4_1/a", "property": "relaxed structure and ground state", "method": {"name": "rVV10", "program": "VASP 6.6.1", "in_general": "The crystal is relaxed with density functional theory in VASP, a plane-wave PAW code, using rVV10, a nonlocal van der Waals functional, with spin. DFT starts from a learned potential's guess (PET-MAD or PET-OMat) where that lies near the starting structure, and from the starting structure too where the guess goes far. A few collinear magnetic orders are tried wherever a moment survives, and the relaxation keeps the starting symmetry unless such an order lowers it. All this is at 0 K, for perfectly ordered crystals, without zero-point energy, spin–orbit coupling or a Hubbard U. VASP gives the energies, forces and stresses, and our own optimiser moves the atoms and the cell, with the stress corrected for the finite cutoff.", "caveats": ["Spin–orbit coupling, which is left out, may narrow this gap. In our tests on 266 insulators with bismuth, pooled over methods from PBE and r²SCAN to hybrids and G₀W₀, it took 0.45 eV off the gap in the median, and up to 1.7."]}, "structure": {"origin_choice": 2, "cell": {"a": 5.184, "c": 11.776}, "sites": [["Bi", "4a", 0, 0.25, 0.125], ["V", "4b", 0, 0.25, 0.625], ["O", "16f", 0.1396, -0.0012, 0.2961]], "relaxed_in": "rVV10", "starting_structure": "a calculated one from the Materials Project", "before_relaxation": {"space_group": "I4_1/a", "origin_choice": 2, "cell": {"a": 5.122, "c": 11.592}, "sites": [["Bi", "4a", 0, 0.25, 0.125], ["V", "4b", 0, 0.25, 0.625], ["O", "16f", 0.141, 0, 0.2959]]}}, "values": {"volume_Å3_per_atom": 13.19, "density_g_per_cm3": 6.8, "formation_energy_eV_per_atom": -2.158, "band_gap_eV": 2.13, "least_direct_gap_eV": 2.17, "magnetic_order": "none"}, "measured": ["Measured at 295 K, in space group C2/c: a = 7.247 Å, b = 11.697 Å, c = 5.090 Å and β = 134.22° (Sleight et al., Materials Research Bulletin, 1979; COD 9013437). The relaxed volume is 2.3% larger. The relaxed crystal is more symmetric than the measured one: its cell's shape differs by strains of up to 1.1%, and its atoms are displaced by up to 0.10 Å."], "notes_on_the_results": {"notes": ["Relaxed BiVO₄: space group I4_1/a, 12 atoms in the primitive cell, 13.19 Å³ per atom, 6.80 g/cm³", "Neighbours: Bi has 8 O (4 at 2.46 and 4 at 2.51 Å) [BiO₈ triangular dodecahedron]. V has 4 O at 1.75 Å [VO₄ tetrahedron, angles 106 to 116°]. O has 1 V at 1.75 Å and 2 Bi at 2.46 and 2.51 Å. The shortest Bi–V distance is 3.67 Å, Bi–Bi 3.92 Å and V–V 3.92 Å.", "Formation energy: −2.158 eV per atom, from rhombohedral Bi (space group R-3m), bcc V (space group Im-3m) and O₂ molecules.", "Magnetism: no moments survive from a start with parallel spins.", "Band gap (rVV10): 2.13 eV, indirect, from a point near k = (0.29, 0.39, 0) to a point near k = (0.08, 0.49, 0). At their nearest, the two edges' k-points lie 0.28 Å⁻¹ apart. The least direct gap is 2.17 eV, at a point near k = (0.11, 0.46, 0). Spin–orbit coupling, which is left out, may narrow this gap. In our tests on 266 insulators with bismuth, pooled over methods from PBE and r²SCAN to hybrids and G₀W₀, it took 0.45 eV off the gap in the median, and up to 1.7. Here k is in the reciprocal axes of the conventional cell."]}, "run_times": {"this_calculation": ["The learned potential PET-OMat, first guess at the structure, which DFT may not use (12 atoms): 10 s on 4 vCPUs (AMD EPYC).", "VASP, rVV10 single point, 2 runs (12 atoms): 55 s (32 k-points, spin-polarised, light settings) and 71 s (128 k-points) on 16 vCPUs (Intel Xeon).", "The learned potential PET-OMat, finite-difference Hessian to precondition DFT's relaxation (12 atoms): 10 s on 4 vCPUs (AMD EPYC).", "VASP, rVV10 relaxation (12 atoms, 32 k-points, 3 steps): 92 s on 16 vCPUs (Intel Xeon).", "VASP, rVV10 single point with band energies (12 atoms, 75 k-points, bands at 156 k-points): 4.5 min on 16 vCPUs (AMD EPYC).", "Together these used 2.2 vCPU-hours."]}}